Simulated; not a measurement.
{"formula": "CaLaY4", "space_group": "C2/m", "property": "electric field gradients and quadrupole couplings", "method": {"name": "r²SCAN", "program": "dft", "known_error": "In our tests on 74 crystals, none a known magnet or with a U, 83 quadrupole couplings lay typically 10% from the measured ones, but small ones can be far off, and in four salts with nearly degenerate d orbitals Fe's Mössbauer splittings were mostly 1.6 to 3 times too large."}, "notes": ["The gradients are for atoms at rest. Vzz is the tensor's principal value of largest size. A coupling is the size of eQVzz/h, for the isotope's tabulated quadrupole moment Q (Stone, IAEA, INDC(NDS)-0833, 2021). A site's number counts its element's sites in the structure's order.", "The gradients are those of the magnetic state, whose order, uneven filling of the orbitals or slight distortion can give a site a gradient or an asymmetry that the structure's symmetry forbids. Where it makes a site's atoms differ, the largest is given. An NQR line leaves out the hyperfine field of that order, which would split it.", "The remaining notes are on the crystal's structure and ground state.", "r²SCAN can give a metal moments that are too large, or that the real one lacks, and can choose the wrong order."], "caution": "Some of these results are doubtful; see the notes after them.", "values": {"sites": {"Ca": {"Vzz_1e21_V_per_m2": 0.16, "asymmetry": 0.93, "isotope": "43Ca", "quadrupole_coupling_size_MHz": 0.159, "highest_NQR_line_MHz": 0.031}, "La": {"Vzz_1e21_V_per_m2": -1.78, "asymmetry": 0.61, "Vzz_axis": "along c", "isotope": "139La", "quadrupole_coupling_size_MHz": 8.87, "highest_NQR_line_MHz": 1.82}, "Y1": {"Vzz_1e21_V_per_m2": 1.93, "asymmetry": 0.79}, "Y2": {"Vzz_1e21_V_per_m2": 2.11, "asymmetry": 0.25}}}, "structure": {"cell": {"a": 18.013, "b": 3.696, "c": 6.418, "beta": 96.76}, "sites": [["Ca", "2a", 0, 0, 0], ["La", "2d", 0, 0.5, 0.5], ["Y", "4i", 0.1692, 0, 0.3932], ["Y", "4i", 0.3286, 0, 0.1114]], "relaxed_in": "r²SCAN", "starting_structure": "a calculated one from the Alexandria database"}, "ground_state": {"method": "r²SCAN", "program": "dft", "energy_above_hull_meV_per_atom": 48, "magnetic_order": "antiferromagnetic"}, "notes_on_the_results": {"notes": ["At Ca, Y1 and Y2, a coarser mesh of k-points may change the gradient by up to a quarter, or by 0.04 × 10²¹ V/m² where it is small.", "Where the asymmetry is near 1, Vzz's sign and axis say little."]}, "run_times": {"this_property": ["r²SCAN single point with electric field gradients, 2 runs (6 atoms, spin-polarised): 2.9 min (972 k-points) and 6.5 min (2,112 k-points) on 16 vCPUs (AMD EPYC)."]}}